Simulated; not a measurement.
{"formula": "Rb5UTe5", "space_group": "C2/m", "property": "magnetic ground state among collinear orders", "method": {"name": "r²SCAN+rVV10", "program": "dft", "known_error": "On compounds of Ce, Yb and the actinides in our tests, it told rightly whether a magnet has a net moment or is an antiferromagnet in 29 of 41, and gave moments to 30 of 43 that have no magnetic order. Its competing phases and elements may have used any of our builds. Put on one zero, their energies agreed within 0.13 meV per atom in nine of ten, but about one magnetic run in fifty ended in another state."}, "notes": ["The moments are spins alone, and a site's is that within a sphere whose radius is about 0.4 of its atom's shortest bond.", "A label such as Te2 counts that element's sites, in the structure's order.", "The values with spin–orbit coupling rest on a further run, with no atom moved and the spins started along c. All the others leave it out. A small change in an actinide's spin doesn't show that the coupling matters little.", "A partly filled 5f shell has several states in r²SCAN, and a calculation can end in one that is up to 0.1 eV per atom above the lowest, with another gap and another ranking of the magnetic orders.", "The moments on uranium are the spins alone, without the orbital moment, which opposes the spin and is usually as large or larger. The real moments on uranium, and their order, may be quite different, or they may vanish.", "With moments on an open 5f shell, the gap in r²SCAN+rVV10 was typically one to two thirds of HSE06's in our tests, both without spin–orbit coupling, which may narrow them."], "caution": "Some of these results are doubtful; see the notes after them.", "values": {"magnetic_order": "antiferromagnetic", "kind_of_order_is_decided_in_this_method": true, "net_moment_μB_per_formula_unit": 0.0, "site_moments_μB": {"U": [1.77, -1.77], "Te2": [0.08, -0.08], "Te3": [0.08, -0.08]}, "with_spin_orbit": {"sizes_of_spin_moments_μB": {"U": 1.6}}, "without_it_on_the_same_k_points": {"sizes_of_spin_moments_μB": {"U": 1.77}}, "list_of_orders": [{"order": "the ground state's order (spins opposed in all of the U–U pairs at 6.69 Å, half at 8.95 Å and all at 9.73 Å)", "energy_meV_per_magnetic_atom": -16.5}, {"order": "spins opposed in all of the U–U pairs at 6.69 Å, half at 8.95 Å and none at 9.73 Å", "energy_meV_per_magnetic_atom": -14.6}, {"order": "spins opposed in none of the U–U pairs at 6.69 Å, none at 8.95 Å and all at 9.73 Å", "energy_meV_per_magnetic_atom": -3.5}, {"order": "spins opposed in none of the U–U pairs at 6.69 Å, all at 8.95 Å and all at 9.73 Å", "energy_meV_per_magnetic_atom": -3.1}, {"order": "parallel spins", "energy_meV_per_magnetic_atom": 0}]}, "structure": {"cell": {"a": 16.601, "b": 6.69, "c": 9.735, "beta": 110.41}, "sites": [["Rb", "2a", 0, 0, 0], ["Rb", "4i", 0.2983, 0, 0.1917], ["Rb", "4i", 0.3293, 0, 0.6701], ["U", "2c", 0, 0, 0.5], ["Te", "2d", 0, 0.5, 0.5], ["Te", "4i", 0.1339, 0, 0.3649], ["Te", "4i", 0.1394, 0, 0.797]], "relaxed_in": "r²SCAN+rVV10", "starting_structure": "a calculated one from the Alexandria database"}, "ground_state": {"method": "r²SCAN+rVV10", "program": "dft", "energy_above_hull_meV_per_atom": 101}, "notes_on_the_results": {"notes": ["By their coarse meshes of k-points, the list's energies can be several meV off.", "Spins are opposed in all of the U–U pairs at 6.69 Å and in half at 8.95 Å. The spins form alternating (1 1 −1) layers, 5.5 Å apart. The pairs that Te bridges at over 140° are U–Te–U at 6.69 Å (180°), all opposed. With its spins parallel, the net moment is 1.00 μB per formula unit, which counts the spin outside the spheres too.", "This is the lowest state found from seven collinear starts. The list's distances and energies, per U, are from rougher runs with fewer k-points, on the structure relaxed from parallel spins. With the full k-points, and relaxed only where that promised a gain, this state lies 16.4 meV per U below parallel spins. Relaxing this order promised next to no gain, so its structure is the one to which the parallel start relaxed. The list leaves out further states, from −2.9 up.", "The ground state's band edges weren't searched for again with spin–orbit coupling, so its gap with that may be too wide."]}}